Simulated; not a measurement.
{"title": "Ca dissolved in RuTi", "series": ["Ca in intermetallic compounds, on a host atom's site", "Guests in RuTi, on the Ru site", "Guests in RuTi, on the Ti site"], "method": "Plane-wave PAW DFT in our DFT code, in a neutral periodic cell of the ideal crystal, of fixed size, at 0 K, with no zero-point energy or spin–orbit coupling. The learned potential PET-OMat-S 1.0 proposed starting structures, and gives none of the values. r²SCAN relaxed them with quicker settings: a 2×2×2 k-mesh, a smearing of 0.2 eV, coarser grids, larger cores for a host's late metals, and plane waves that fade out around 390 eV. r²SCAN's energies are single points at those structures, on a 5×5×5 mesh (interpolated from a coarser one) with that cutoff at 450 eV and a search for lower electronic and magnetic states, and are extrapolated from a smearing of 0.1 eV to none. PBEsol, RPBE and optB86b-vdW gave single points on the coarse mesh, with spin only where r²SCAN has moments and with those structures stretched to each one's own lattice, and take r²SCAN's correction for the mesh.", "definitions": "A solution energy is that of putting one guest atom in the crystal, and is positive where that costs energy. The guest comes from face-centred cubic Ca. A removed host atom goes to a reservoir at either of two limits. Each is where the host meets that pure element (hexagonal close-packed Ru; hexagonal close-packed Ti) or, if that comes first, where the other element's vacancies cost nothing. Each method has its own limits, which are named as in r²SCAN. These are outer bounds, which ignore antisites, the host's other compounds and any that the guest would form. A relaxation volume is by how much the defect would swell a free crystal, from the cell's pressure. The strain energy is roughly what that swelling would take off the solution energy, and hasn't been taken off. A route's highest saddle includes the making of any vacancy, and so is its activation energy in equilibrium, along its easiest direction. Routes and sites that aren't listed aren't compared, and may be lower.", "known_errors": "These solution energies haven't been checked against measurements. In compounds, activation energies were on average 51% off the measured ones, and 9 of 10 were too high. That misses our mark for the values. In tests, a final mesh 1.6 times as dense moved 9 solution energies by 0.03 eV on average (0.9% of their size, and 0.06 eV at most). Cells of twice the size moved 15 solution energies by 0.05 eV on average (1.4% of their size, and 0.19 eV at most). VASP in our DFT code's place moved 9 solution energies by 0.01 eV on average (0.3% of their size, and 0.03 eV at most).", "doubts": ["Some of these results are doubtful; see the notes after them."], "host": {"name": "RuTi", "structure": "CsCl type", "space_group": "Pm-3m (221)", "r²SCAN lattice constants, Å": [3.066, 3.066, 3.066], "r²SCAN bulk modulus, GPa": 229, "supercell": "108 sites, at least 13.01 Å from their images", "formation energy, eV per atom": {"r²SCAN": -0.85, "PBEsol": -0.75, "RPBE": -0.74, "optB86b-vdW": -0.76}, "r²SCAN mean Bader charges, e": {"Ru": -1.45, "Ti": 1.45}, "r²SCAN chemical potentials, in eV from the pure elements'": {"Ru-rich": {"Ru": 0.0, "Ti": -1.7}, "Ti-rich": {"Ru": -1.7, "Ti": 0.0}}}, "sites": {"on the Ru site": {"solution energy, eV": {"against pure Ru": {"r²SCAN": 4.98, "PBEsol": 4.53, "RPBE": 4.6, "optB86b-vdW": 4.41}, "Ru-rich": {"r²SCAN": 4.98, "PBEsol": 4.53, "RPBE": 4.6, "optB86b-vdW": 4.41}, "Ti-rich": {"r²SCAN": 3.28, "PBEsol": 3.02, "RPBE": 3.12, "optB86b-vdW": 2.88}}, "agreement": "r²SCAN, PBEsol, RPBE and optB86b-vdW put its value against pure Ru from 4.41 to 4.98 eV, a spread of 11% of r²SCAN's value.", "in r²SCAN": {"guest's nearest atoms' distances, Å": {"Ti": [2.76, 2.76, 2.76, 2.76, 2.76, 2.76, 2.76, 2.76], "Ru": [3.08, 3.08, 3.08, 3.08, 3.08, 3.08]}, "guest's Bader charge, e": 1.03, "guest's Bader volume, Å³": 11.0, "guest's moment, μB": 0.0, "relaxation volume, Å³": 10.9, "those distances in the perfect crystal, Å": {"Ti": [2.66, 2.66, 2.66, 2.66, 2.66, 2.66, 2.66, 2.66], "Ru": [3.07, 3.07, 3.07, 3.07, 3.07, 3.07]}, "guest's distance from the site, Å": 0.0, "largest move of a host atom, Å": 0.11, "strain energy of the fixed cell, eV": 0.05, "atoms around the guest (x y z from it, Å)": "Ti -1.59 -1.59 1.59; Ti 1.59 -1.59 1.59; Ti -1.59 1.60 1.59; Ti 1.59 1.59 1.59; Ti -1.59 -1.59 -1.60; Ti 1.59 -1.59 -1.59; Ti -1.59 1.59 -1.59; Ti 1.59 1.59 -1.59; Ru 0.00 0.00 3.08; Ru 0.00 -3.08 0.00; Ru -3.08 0.00 0.00; Ru 3.08 0.00 0.00; Ru 0.00 0.00 -3.08; Ru 0.00 3.08 0.00"}}, "on the Ti site": {"solution energy, eV": {"against pure Ti": {"r²SCAN": 3.0, "PBEsol": 2.81, "RPBE": 2.83, "optB86b-vdW": 2.57}, "Ru-rich": {"r²SCAN": 1.3, "PBEsol": 1.3, "RPBE": 1.35, "optB86b-vdW": 1.04}, "Ti-rich": {"r²SCAN": 3.0, "PBEsol": 2.81, "RPBE": 2.83, "optB86b-vdW": 2.57}}, "agreement": "r²SCAN, PBEsol, RPBE and optB86b-vdW put its value against pure Ti from 2.57 to 3.00 eV, a spread of 14% of r²SCAN's value.", "in r²SCAN": {"guest's nearest atoms' distances, Å": {"Ru": [2.75, 2.75, 2.75, 2.75, 2.75, 2.75, 2.75, 2.75], "Ti": [3.09, 3.09, 3.09, 3.09, 3.09, 3.09]}, "guest's Bader charge, e": 1.13, "guest's Bader volume, Å³": 10.2, "guest's moment, μB": 0.0, "relaxation volume, Å³": 7.3, "those distances in the perfect crystal, Å": {"Ru": [2.66, 2.66, 2.66, 2.66, 2.66, 2.66, 2.66, 2.66], "Ti": [3.07, 3.07, 3.07, 3.07, 3.07, 3.07]}, "guest's distance from the site, Å": 0.0, "largest move of a host atom, Å": 0.09, "strain energy of the fixed cell, eV": 0.02, "atoms around the guest (x y z from it, Å)": "Ru 1.59 -1.59 -1.59; Ru 1.59 -1.59 1.59; Ru -1.59 1.59 1.59; Ru -1.59 -1.59 1.59; Ru 1.59 1.59 -1.59; Ru -1.59 -1.59 -1.59; Ru 1.59 1.59 1.59; Ru -1.59 1.59 -1.59; Ti 0.00 0.00 3.09; Ti 3.09 0.00 0.00; Ti 0.00 -3.09 0.00; Ti 0.00 0.00 -3.09; Ti -3.09 0.00 0.00; Ti 0.00 3.09 0.00"}}}, "compared": {"Ru-rich": {"lowest of these sites": {"r²SCAN": "Ti site", "PBEsol": "Ti site", "RPBE": "Ti site", "optB86b-vdW": "Ti site"}, "each route's highest saddle over the guest on its lowest site, eV": {"by Ru vacancies": {"r²SCAN": 10.49, "PBEsol": 9.77, "RPBE": 9.35, "optB86b-vdW": 9.77}, "by Ti vacancies": {"r²SCAN": 4.74, "PBEsol": 4.86, "RPBE": 4.33, "optB86b-vdW": 4.54}}, "lowest of these routes": {"r²SCAN": "by Ti vacancies", "PBEsol": "by Ti vacancies", "RPBE": "by Ti vacancies", "optB86b-vdW": "by Ti vacancies"}}, "Ti-rich": {"lowest of these sites": {"r²SCAN": "Ti site", "PBEsol": "Ti site", "RPBE": "Ti site", "optB86b-vdW": "Ti site"}, "each route's highest saddle over the guest on its lowest site, eV": {"by Ru vacancies": {"r²SCAN": 5.4, "PBEsol": 5.24, "RPBE": 4.91, "optB86b-vdW": 5.19}, "by Ti vacancies": {"r²SCAN": 6.43, "PBEsol": 6.37, "RPBE": 5.81, "optB86b-vdW": 6.07}}, "lowest of these routes": {"r²SCAN": "by Ru vacancies", "PBEsol": "by Ru vacancies", "RPBE": "by Ru vacancies", "optB86b-vdW": "by Ru vacancies"}}}, "notes_on_the_results": {"doubts": ["In r²SCAN the guest and a vacancy on the Ti sites still repel by 0.26 eV when 5.31 Å apart. If that comes from the cell's size, that site's solution, binding and activation energies are off by up to as much.", "The route by Ru vacancies has doubts, which its own record lists.", "The route by Ti vacancies has doubts, which its own record lists."]}, "run_times": ["r²SCAN relaxation of the perfect supercell, in our DFT code (108 atoms): 68 s on 16 vCPUs (AMD EPYC).", "r²SCAN single points at the full cutoff, on the fine mesh with a search for lower electronic states, and on the coarse mesh, in our DFT code (108 atoms): 961 s on 16 vCPUs (AMD EPYC).", "single points in PBEsol, RPBE, optB86b-vdW, in our DFT code (108 atoms): 217 s on 8 vCPUs (AMD EPYC).", "relaxations of a reference crystal or molecule in each functional, in our DFT code, 8 runs (2 to 4 atoms): 6 to 19 s each on 8 vCPUs (AMD EPYC, Intel Xeon 6975P-C).", "a search for single sites' forms with the learned potential PET-OMat-S 1.0, which only proposes structures, 2 runs (108 atoms): 36 to 40 s each on 4 vCPUs (Intel Xeon).", "r²SCAN relaxations of one site, in our DFT code, 2 runs (108 atoms): 106 to 111 s each on 8 vCPUs (AMD EPYC 9755).", "r²SCAN single points at the full cutoff, on the fine mesh with a search for lower electronic states, and on the coarse mesh, in our DFT code, 2 runs (108 atoms): 44 to 46 s each on one H100.", "single points in PBEsol, RPBE, optB86b-vdW, in our DFT code, 2 runs (108 atoms): 11 to 14 s each on one H100."]}